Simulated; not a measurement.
{"formula": "CsAgMgBr4", "space_group": "P2_1/m", "property": "spin–orbit splittings at the band edges", "method": {"name": "r²SCAN with spin–orbit coupling", "program": "dft", "known_error": "In our tests on 11 semiconductors with no atom heavier than tellurium, r²SCAN's split-off energies were typically 5% under the measured ones (in Carrier and Wei, arXiv:cond-mat/0403409), while its gaps are usually too narrow, and its spin splittings have had only one test against measurement (Sakano et al., arXiv:1205.3005)."}, "notes": ["The bands, and so the gap, were made self-consistent with spin–orbit coupling, with no atom moved.", "The crystal has an inversion, which with time reversal keeps every level twofold, so no band's spins are split.", "Coordinates of k are in the reciprocal axes of the conventional cell.", "The remaining notes are on the crystal's structure and ground state.", "r²SCAN+rVV10 puts Cu's and Ag's filled d levels too high, so such a compound's gap is typically 1 to 2 eV too narrow, and can close."], "caution": "The crystal's structure or ground state is in some doubt; see the notes after the results.", "structure": {"cell": {"a": 6.48, "b": 7.488, "c": 10.178, "beta": 113.72}, "sites": [["Cs", "2e", 0.1549, 0.25, 0.422], ["Ag", "2e", 0.3449, 0.25, 0.9797], ["Mg", "2e", 0.6752, 0.25, 0.8149], ["Br", "2e", 0.7732, 0.25, 0.6038], ["Br", "2e", 0.9923, 0.25, 0.0516], ["Br", "4f", 0.402, -0.0009, 0.7894]], "relaxed_in": "r²SCAN+rVV10", "starting_structure": "a calculated one from the Alexandria database"}, "values": {"r²SCAN_gap_without_the_coupling_eV": 3.29, "r²SCAN_gap_with_the_coupling_eV": 3.28, "valence_top_at": "zone-boundary point k = (0.5, 0, 0)", "conduction_bottom_at": "Γ", "valence_spin_splitting_meV": 0, "valence_spin_splitting_coefficient_α_eV_Å": 0, "conduction_spin_splitting_meV": 0, "conduction_spin_splitting_coefficient_α_eV_Å": 0}, "ground_state": {"method": "r²SCAN+rVV10", "program": "dft", "energy_above_hull_meV_per_atom": 72, "magnetic_order": "none"}, "notes_on_the_results": {"notes": ["Without the coupling, neither edge is a threefold level that lies clear of the other bands, so no split-off energy is given.", "The remaining notes are on the crystal's structure and ground state.", "The crystal's relaxation moved far from the starting structure."]}, "run_times": {"this_property": ["r²SCAN single point (14 atoms, 24 k-points): 15 s on 4 vCPUs (Intel Xeon).", "r²SCAN single point (14 atoms, 90 k-points): 11 s on 16 vCPUs (Intel Xeon).", "r²SCAN single point with band energies (14 atoms, 24 k-points, bands at 81 k-points): 10 s on 16 vCPUs (Intel Xeon).", "r²SCAN single point with band energies (14 atoms, 24 k-points, bands at 21 k-points): 23 s on 4 vCPUs (Intel Xeon).", "r²SCAN+SOC single point with band energies (14 atoms, 24 k-points, with a search for the band edges over many further k-points): 11 s on 16 vCPUs (AMD EPYC).", "Together these used 11 vCPU-minutes."]}}